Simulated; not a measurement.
{"formula": "MgZn3S4", "space_group": "I-42m", "property": "point defect", "of": {"defect": "Al on Zn's site", "site": ["Zn", "2b", 0, 0, 0.5]}, "method": {"name": "HSE06 supercell at one k-point, with the atoms held where r²SCAN left them after a search in PBEsol, and corrected for its size", "program": "VASP 6.6.1, with our DFT code for the band gap and the permittivities, and pydefect 0.10.1 for the correction"}, "notes": ["Charges from +1 to −1 were calculated, in a supercell of 48 atoms whose images lie 10.2 Å apart. There, at one mean-value k-point, away from Γ, VASP relaxed twelve defect structures with PBEsol, and then, with r²SCAN, the best at each charge that the defect held. A relaxation stops, often at its first step in the second functional, once it is predicted to gain under 4 meV more in the first or 8 meV in the second, and that gain is counted. One that runs out of steps may have up to 50 meV left. The size correction (after Kumagai and Oba) uses a static permittivity of 7.9 to 8.0 by axis. Of two sites it is on the one that is lowest at a charge of +1, by 0.04 eV in PBEsol. Its other charges were started only there, and on another site its levels may differ.", "Only the nearest neighbours are listed, so longer bonds may be left out.", "The remaining notes are on the crystal's structure and ground state.", "The gap in r²SCAN is typically 20 to 30% too narrow, by our tests."], "caution": "Some of these results are doubtful; see the notes after them.", "values": {"host_band_gap_eV": 3.62, "stable_charges": [1, 0], "transition_levels": [{"charges": "+1/0", "above_valence_band_eV": 3.57, "below_conduction_band_eV": 0.05, "kind": "shallow donor"}]}, "structure": {"cell": {"a": 5.459, "c": 10.907}, "sites": [["Mg", "2a", 0, 0, 0], ["Zn", "2b", 0, 0, 0.5], ["Zn", "4d", 0, 0.5, 0.25], ["S", "8i", 0.2423, 0.2423, 0.3718]], "relaxed_in": "r²SCAN", "starting_structure": "a calculated one from the Alexandria database"}, "ground_state": {"method": "r²SCAN", "program": "our DFT code", "energy_above_hull_meV_per_atom": 17, "magnetic_order": "none"}, "notes_on_the_results": {"notes": ["VASP then ran HSE06 on three of the defect's structures and on the perfect cell, with the atoms held. Those are the states that were stable in r²SCAN or might become so, and the hybrid hasn't tested any other charge. The valence-band top is the perfect cell's highest level, moved by r²SCAN's step from its k-point to the true top, and the gap of 3.6 eV is HSE06's by our DFT code.", "As the Fermi level rises through the gap, the defect's charge goes from +1 to 0. (+1/0) is shallow: no deeper state of its electron was found, and a hydrogen-like model with a calculated band mass of 0.23 free-electron masses binds it by roughly 0.049 eV. No negative state was found to be stable in the gap (though the crossing (+1/−1) lies only 0.11 eV inside the conduction band).", "Counting from the valence-band top, the study from r²SCAN's energies, in the same gap, has (+1/0) shallow, about 0.049 eV from the conduction-band bottom by a hydrogen-like model.", "At a charge of +1, it has 4 S at 2.26 Å, where Zn had 4 S at 2.34 Å.", "In HSE06 some of the charge is in a band at a charge of 0, so that state is left out.", "These further numbers aren't settled. A state at a charge of 0 isn't counted, since some of the charge is in a band. If it is counted, then by HSE06's own states, at +1, 0 and −1, (+1/0) lies 0.47 eV inside the conduction band. The energy of so spread an electron depends on the cell. At its one k-point, the perfect crystal's lowest empty level lies 0.91 eV above the conduction-band bottom, and the electron gains up to 0.13 eV by exchange with itself.", "A shallow level's depth isn't the hybrid's own, since the model takes its mass and permittivity from the study in r²SCAN. HSE06 often makes so wide a gap too narrow, by a few tenths of an eV or, in the widest, by over 2 eV, so levels may lie further from one edge or both than is given, and one just inside the true gap may be missed."], "on_the_method": {"known_error": "Twenty donors' levels were 0.13 eV from measured ones on average, but the eight deeper than 0.1 eV were 0.3 off and the worst 1.2."}}, "run_times": {"this_property": ["Our DFT code, r²SCAN single point (8 atoms, 75 k-points): 7 s on 4 vCPUs (AMD EPYC).", "Our DFT code, HSE06 single point (8 atoms, 75 k-points): 20 s on 16 vCPUs (AMD EPYC).", "Our DFT code, r²SCAN single point with band energies (8 atoms, 147 k-points, bands at 4 k-points): 10 s on 4 vCPUs (AMD EPYC).", "Our DFT code, r²SCAN DFPT Γ-point phonons, permittivity and Born charges with their ground state (8 atoms, 5×5×5 k-mesh, further k-points of its own for the field's response): 21 s on 16 vCPUs (AMD EPYC).", "pydefect, finite-size charge corrections, 16 runs: 2 to 3 s each on 4 vCPUs, summing to 36 s.", "Its runs, timed or not, include those on the perfect crystal, and the semilocal search for the defect's structures."]}}